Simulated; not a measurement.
{"formula": "TiSn(PO4)2", "space_group": "P2_1/m", "property": "orbital make-up of the electronic states", "method": {"name": "r²SCAN+rVV10, with Löwdin's projections of the states", "program": "our DFT code", "known_error": "In our tests on 61 crystals, our DFT code and VASP agreed within 0.05 eV on a centre and 1 point on a share nine times in ten, but another choice of orbitals often changes a share by 10 to 60% of itself, and typically moves a centre by 0.1 eV, or by 0.3 for an early metal's d and 0.7 for a metal's p."}, "notes": ["Our DFT code projects the states on free atoms' orbitals, made orthogonal by Löwdin's method, and our own script averages over energy, so counts and shares are approximate.", "A shell's centre is the mean energy of the middle 80% of its filled states, over all its element's atoms, and its marks are the means around their 10% and 90% points. Its count includes its share of the bonds, so a formally empty shell has one too.", "What a shell has below the lowest energy that is counted, as in the 2s bands of N, O and F, is left out, so its count can be short.", "Energies are from the valence-band top, and states are counted down to −12 eV, or −17 for Sn 5s. A shell may have gaps between its marks, so its centre is a mean and needn't be a level. Weight in a distant band can pull a mark far out, and the centre too.", "The shares of the highest filled and the lowest empty state are means over any states that are degenerate with them. Those within 0.3 eV can differ, since a flatter band nearby can outweigh that state.", "The rest of the states lies in shells that aren't named, such as most elements' outer s, or in no orbital, as between the atoms. Most metals' empty p shells aren't projected on, so their neighbours' counts and shares take in part of that weight.", "These states are calculated without spin–orbit coupling, which would split Sn 5p.", "The remaining notes are on the crystal's structure and ground state.", "The gap in r²SCAN+rVV10 is typically 20 to 30% too narrow, by our tests."], "caution": "The crystal's structure or ground state is in some doubt; see the notes after the results.", "values": {"filled_shells": {"Ti 3d": {"electrons_per_atom": 1.9, "centre_eV": -4.62, "lower_mark_eV": -7.9, "upper_mark_eV": -1.7}, "Sn 5s": {"electrons_per_atom": 1.7, "centre_eV": -3.05, "lower_mark_eV": -8.4, "upper_mark_eV": -0.1}, "Sn 5p": {"electrons_per_atom": 1.0, "centre_eV": -3.6, "lower_mark_eV": -7.4, "upper_mark_eV": -0.2}, "P 3p": {"electrons_per_atom": 1.0, "centre_eV": -6.13, "lower_mark_eV": -7.4, "upper_mark_eV": -3.3}, "O 2p": {"electrons_per_atom": 4.9, "centre_eV": -4.0, "lower_mark_eV": -7.5, "upper_mark_eV": -1.6}}, "shares_within_0.3_eV_of_the_valence_band_top_percent": {"Sn 5s": 42, "O 2p": 36, "Sn 5p": 14, "Ti 3d": 4, "P 3p": 1, "the rest": 3}, "shares_within_0.3_eV_of_the_conduction_band_bottom_percent": {"Ti 3d": 80, "O 2p": 14, "P 3p": 2, "Sn 5p": 1, "the rest": 3}, "shares_of_the_highest_filled_state_percent": {"Sn 5s": 40, "O 2p": 36, "Sn 5p": 14, "Ti 3d": 7, "P 3p": 1, "the rest": 3}, "shares_of_the_lowest_empty_state_percent": {"Ti 3d": 83, "O 2p": 10, "P 3p": 2, "Sn 5p": 2, "the rest": 3}}, "structure": {"cell": {"a": 4.938, "b": 6.234, "c": 10.35, "beta": 99.55}, "sites": [["Ti", "2e", 0.1577, 0.25, 0.2037], ["Sn", "2e", 0.2803, 0.25, 0.6764], ["P", "2e", 0.7972, 0.25, 0.38], ["P", "2e", 0.8794, 0.25, 0.8985], ["O", "2e", 0.1673, 0.25, 0.8654], ["O", "2e", 0.4865, 0.25, 0.331], ["O", "2e", 0.8607, 0.25, 0.5253], ["O", "2e", 0.901, 0.25, 0.05], ["O", "4f", 0.0642, 0.5674, 0.6899], ["O", "4f", 0.281, 0.5451, 0.1549]], "relaxed_in": "r²SCAN+rVV10", "starting_structure": "a calculated one from the Materials Project"}, "ground_state": {"method": "r²SCAN+rVV10", "program": "our DFT code", "energy_above_hull_meV_per_atom": 68, "magnetic_order": "none"}, "notes_on_the_results": {"notes": ["The remaining notes are on the crystal's structure and ground state.", "The crystal's relaxation moved far from the starting structure.", "The crystal's strongest bonds, judged by their lengths, formed layers before its relaxation, and now form a three-dimensional network."]}, "run_times": {"this_property": ["Our DFT code, r²SCAN+rVV10 single point with density of states (24 atoms, 60 k-points, 648-point k-mesh for the density of states): 56 s on 16 vCPUs (Intel Xeon)."]}}